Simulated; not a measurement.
{"formula": "Sc3N2", "space_group": "R-3m", "property": "Bader charges", "method": {"name": "r²SCAN, with Bader's analysis of an all-electron density by linearised augmented plane waves (LAPW), on the structure that was relaxed by PAW", "program": "The DFT code, after a first analysis in the DFT code", "known_error": "LAPW is used since a first analysis by PAW showed a very flat density between the atoms. There a small change of the density can create, remove or multiply the electrons outside the atoms, and the DFT code warns that even a small error or strain can change an atom's charge by over 1 e. We give no figure for LAPW's own error, and these values are for one functional, one volume and one k-mesh, and for its default basis. A larger basis can still change or remove a faint maximum."}, "notes": ["Sites are numbered by element in the order of the structure's list, and are given only where an element's atoms differ by 0.05 e or more.", "A Bader charge is not an oxidation state: in a salt it's usually smaller, and in an alloy it also counts how the atoms share the space.", "Our own script averages the atoms' charges, and gives any maximum of the density on a bond between two like atoms of a non-metal or metalloid to those atoms.", "Electrons between the atoms, as in an electride, count as an atom's unless the density has a maximum there."], "caution": "The crystal's structure or ground state is in some doubt; see the notes after the results.", "values": {"mean_charges_e": {"Sc": 1.41, "N": -1.99}, "charges_of_unlike_sites_e": {"Sc1": 1.78, "Sc2": 1.23}, "mean_basin_volumes_Å3": {"Sc": 13.1, "N": 14.7}, "electrons_outside_the_atoms_per_formula_unit": 0.25}, "structure": {"cell": {"a": 3.208, "c": 23.96}, "sites": [["Sc", "3a", 0, 0, 0], ["Sc", "6c", 0, 0, 0.2292], ["N", "6c", 0, 0, 0.3891]], "relaxed_in": "r²SCAN", "starting_structure": "a calculated one, made by putting other elements into a structure from the Materials Project or the Crystallography Open Database and relaxing it with the learned potential PET-OMat"}, "ground_state": {"method": "r²SCAN", "program": "dft", "energy_above_hull_meV_per_atom": 24, "magnetic_order": "antiferromagnetic"}, "notes_on_the_results": {"notes": ["The density has maxima away from the nuclei, whose 0.25 electrons per formula unit belong to no atom.", "Those maxima are faint: on the way to a nearby nucleus the density falls by at most 0.45%. The charges of a formula unit's atoms add up to the electrons outside the atoms, and so depend on them too.", "Without the faint maxima, the charge of one of Sc's sites would be about 0.13 e lower, by a rough estimate that shares each maximum equally among its nearest atoms.", "No other run in this record confirms LAPW's figures.", "The LAPW run was spin-polarised, and its cell of 5 atoms ended with an absolute magnetisation of 1.03 μB, for the first analysis's 1.02. Its warning lost_moment compares with the moments that it began with.", "The basins leave out 4% of the cell, where the density is under 0.001 electrons per bohr³ or belongs to no atom.", "The remaining notes are on the crystal's structure and ground state.", "Another structure of this formula, one from Alexandria in space group P-3m1, lies 11 meV per atom below the crystal.", "Only some starts reach its moments, and DFT often gives such a metal moments that the real one lacks, so this one's may not be real."]}, "run_times": {"this_property": ["r²SCAN single point with Bader charges (5 atoms, 1,350 k-points, spin-polarised): 52 s on 4 vCPUs (AMD EPYC).", "r²SCAN all-electron LAPW single point with Bader charges (5 atoms, 1,350 k-points, spin-polarised): 4.1 min on 4 vCPUs (Intel Xeon).", "Together these used 20 vCPU-minutes."]}}